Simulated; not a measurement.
{"formula": "Ta2MnAl3", "space_group": "R-3m", "property": "magnetic ground state among collinear orders", "method": {"name": "r²SCAN", "program": "dft", "known_error": "On metals of V to Ni other than oxides and halides in our tests, it told rightly whether a magnet has a net moment or is an antiferromagnet in 82 of 96, made strong magnets' net moments 14% too large on average, and gave moments to 13 of 22 that have no magnetic order. Its competing phases and elements may have used any of our builds. Put on one zero, their energies agreed within 0.13 meV per atom in nine of ten, but about one magnetic run in fifty ended in another state."}, "notes": ["The moments are spins alone, and a site's is that within a sphere whose radius is about 0.4 of its atom's shortest bond.", "The values with spin–orbit coupling rest on a further run, with no atom moved and the spins started along c. All the others leave it out.", "Plain r²SCAN's moments in the antiferromagnetic metals that we tested were about right where the measured ones are large, but 1 to 2 μB too high where those are about 2 μB or less. Plain r²SCAN also gives moments, small or large, to many metals that have no magnetic order."], "caution": "Some of these results are doubtful; see the notes after them.", "values": {"magnetic_order": "antiferromagnetic", "kind_of_order_is_decided_in_this_method": true, "net_moment_μB_per_formula_unit": 0.0, "site_moments_μB": {"Mn": [2.91, -2.91]}, "with_spin_orbit": {"sizes_of_spin_moments_μB": {"Mn": 2.9}}, "without_it_on_the_same_k_points": {"sizes_of_spin_moments_μB": {"Mn": 2.91}}, "list_of_orders": [{"order": "the ground state's order (spins opposed in 1/3 of the Mn–Mn pairs at 5.02 Å and 2/3 at 7.15 Å)", "energy_meV_per_magnetic_atom": -7.8}, {"order": "spins opposed in 2/3 of the Mn–Mn pairs at 5.02 Å and none at 7.15 Å", "energy_meV_per_magnetic_atom": -4.0}, {"order": "parallel spins", "energy_meV_per_magnetic_atom": 0}, {"order": "spins opposed in 1/3 of the Mn–Mn pairs at 5.02 Å and all at 7.15 Å", "energy_meV_per_magnetic_atom": 10.9}, {"order": "spins opposed in all of the Mn–Mn pairs at 5.02 Å and all at 7.15 Å", "energy_meV_per_magnetic_atom": 177}]}, "structure": {"cell": {"a": 5.083, "c": 12.246}, "sites": [["Ta", "6c", 0, 0, 0.3752], ["Mn", "3a", 0, 0, 0], ["Al", "9d", 0.5, 0, 0.5]], "relaxed_in": "r²SCAN", "starting_structure": "a calculated one from the Alexandria database"}, "ground_state": {"method": "r²SCAN", "program": "dft", "energy_above_hull_meV_per_atom": 0}, "notes_on_the_results": {"notes": ["By their coarse meshes of k-points, the list's energies can be several meV off.", "Spins are opposed in 1/3 of the Mn–Mn pairs at 5.03 Å and in 2/3 at 5.08 Å. The spins form (110) layers 2.5 Å apart, two up and two down.", "This is the lowest state found from seven collinear starts. The list's distances and energies, per Mn, are from rougher runs with fewer k-points, on the structure relaxed from parallel spins. With the two compared states relaxed and with the full k-points, this state lies 13.2 meV per Mn below parallel spins. The list leaves out further states, from +15.5 up.", "In its magnetic order, a distortion shifts atoms by up to 0.01 Å, which is averaged out in the structure that is given."]}}